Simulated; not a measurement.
{"formula": "PtAuCl4", "space_group": "P-1", "property": "refractive index and optical absorption", "method": {"name": "r²SCAN+rVV10 by independent particles, moved to HSE06's gap, without excitons, local fields, phonons or spin–orbit coupling", "program": "dft", "known_error": "We have no test on magnets, and in our tests on 54 other crystals with direct gaps over 1.2 eV, it missed the refractive index measured below the gap by 3% on average."}, "notes": ["Spin–orbit coupling, which is left out, narrows the band gap by an estimated 0.10 eV, and may move the onsets by as much.", "The onsets share the error of HSE06's gap. We have no test on such magnets, and in our tests on 44 magnetic insulators of 3d metals HSE06 missed the measured gap by 0.7 eV on average.", "The remaining notes are on the crystal's structure and ground state.", "Without a U, the gap in r²SCAN+rVV10 of a compound with moments on an open d shell can be several times too narrow.", "With spin–orbit coupling a gap in r²SCAN+rVV10 is usually too narrow, so it needn't be nearer the real one than the gap without.", "r²SCAN+rVV10 can choose the wrong magnetic order, or give one to a crystal that really has none."], "caution": "Some of these results are doubtful; see the notes after them.", "values": {"refractive_index_at_long_wavelengths": 2.47, "electronic_permittivity": 6.37, "refractive_index_at_589_nm": 1.78, "refractive_index_at_589_nm_by_polarisation": {"at 12° from c": 1.14, "nearly perpendicular to the bc plane": 1.91, "at 7° from b": 2.29}, "birefringence_at_long_wavelengths": 1.252, "birefringence_at_589_nm": 1.147, "abbe_number": null, "onset_of_direct_absorption_at_1_per_μm_eV": 1.59, "onset_above_band_gap_eV": 0.16, "onset_of_direct_absorption_at_10_per_μm_eV": 1.64, "direct_absorption_at_589_nm_per_μm": 14, "efficiency_of_an_ideal_solar_cell_0.5_μm_thick_by_direct_absorption_percent": 27.3}, "structure": {"cell": {"a": 3.621, "b": 6.362, "c": 6.87, "alpha": 72.66, "beta": 77.33, "gamma": 71.69}, "sites": [["Pt", "1a", 0, 0, 0], ["Au", "1b", 0, 0, 0.5], ["Cl", "2i", -0.018, 0.7338, 0.3101], ["Cl", "2i", 0.2225, 0.7256, 0.8158]], "relaxed_in": "r²SCAN+rVV10", "starting_structure": "a calculated one from the Alexandria database"}, "ground_state": {"method": "r²SCAN+rVV10", "program": "dft", "energy_above_hull_meV_per_atom": 73, "magnetic_order": "antiferromagnetic"}, "notes_on_the_results": {"notes": ["Every transition is moved up by 0.99 eV, which makes the least direct gap 1.49 eV, as in HSE06. The band gap in HSE06 is 1.43 eV, and without phonons nothing is absorbed between the two.", "The transition across r²SCAN+rVV10's least direct gap is forbidden or nearly so: its Kane energy 2|p|²/m is under 0.01 eV. No transition at that point up to 3.0 eV higher has a mean Kane energy of 1 eV.", "The polarisations' onsets lie close together: their spread, from where one reaches 1 per μm to where all do, is 0.08 eV.", "Up to 8 eV, the mean ε₂, smoothed by 0.1 eV, has peaks of 14 at 1.7 eV, 2.2 at 4.1 eV and 7.0 at 5.9 eV.", "Light of 589 nm lies above the direct gap, so the index there is the real part of a complex one, which we haven't tested and which can change fast with the wavelength. The mean index rises by 0.1698 from 656 to 486 nm, for an Abbe number of 4.6, which doesn't count, since the crystal absorbs at or near those wavelengths.", "The mean indices, the absorption, its onsets and the efficiency are from n and k averaged over the three principal polarisations, whose permittivities are the eigenvalues of the complex tensor. The electronic permittivity is the mean of those eigenvalues in the static limit, and so needn't be the mean index squared. At 589 nm the three polarisations have indices of 1.14, 1.91 and 2.29, and coefficients 4πk/λ of 37, 0.85 and 5.2 per μm. Where the polarisations differ much, a real film or powder can be far from their mean, depending on its grains' size and orientation. Strong transitions at lower photon energies push at least one polarisation's ε₁ near or below zero there. Local fields and those transitions' lifetimes would move and weaken that resonance, so the values at this wavelength are only rough.", "Sunlight (AM1.5G) offers 31.8 mA/cm² above the band gap of 1.43 eV, of which a film 500 nm thick on a mirror, with no reflection at its front, absorbs 26.4 by direct transitions. With only the radiative loss of a perfect absorber with that gap, a film's efficiency would be 27.3%. That is as uncertain as the absorption near the edge.", "The shift exceeds the gap that it corrects, so the strength of the absorption near the edge is uncertain. Where that absorption is strong, the index is uncertain too, even at long wavelengths. In a magnet one shift for all transitions is crude, and those within an ion's own shell, which colour many such crystals, are missing. Local fields would lower the index and the absorption most for light polarised perpendicular to its chains. If p, d or f levels of Pt and Au form a band edge, spin–orbit coupling mixes them, which can brighten a weak or forbidden transition, though not one that parity forbids.", "The remaining notes are on the crystal's structure and ground state.", "The crystal's relaxation moved far from the starting structure.", "Started from a learned potential's guess instead, DFT relaxes the crystal into another form, with space group P-1 and 23.25 Å³ per atom, which is 7 meV per atom lower, and which the energy above the hull doesn't count."]}, "run_times": {"this_property": ["HSE06 single point with band energies (12 atoms, 24 k-points, bands at 11 k-points, spin-polarised): 65 s on 16 vCPUs (Intel Xeon).", "r²SCAN+rVV10 single point with independent-particle optics (12 atoms, 336 k-points, 168-point k-mesh for the optics, 128 bands, k·p interpolation between the k-points, spin-polarised): 3.4 min on 16 vCPUs (Intel Xeon).", "r²SCAN+rVV10 single point with independent-particle optics (12 atoms, 336 k-points, 1 k-point for the optics, 29 empty bands, spin-polarised): 98 s on 16 vCPUs (Intel Xeon).", "Together these used 98 vCPU-minutes."]}}